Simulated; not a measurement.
{"formula": "Fe5SiB2", "space_group": "I4/mcm", "property": "orbital make-up of the electronic states", "method": {"name": "r²SCAN, with Löwdin's projections of the states", "program": "our DFT code", "known_error": "In our tests on 61 crystals, our DFT code and VASP agreed within 0.05 eV on a centre and 1 point on a share nine times in ten, but another choice of orbitals often changes a share by 10 to 60% of itself, and typically moves a centre by 0.1 eV, or by 0.3 for an early metal's d and 0.7 for a metal's p."}, "notes": ["Our DFT code projects the states on free atoms' orbitals, made orthogonal by Löwdin's method, and our own script averages over energy, so counts and shares are approximate.", "A shell's centre is the mean energy of the middle 80% of its filled states, over all its element's atoms, and its marks are the means around their 10% and 90% points. Its count includes its share of the bonds, so a formally empty shell has one too.", "Energies are from the Fermi level, and states are counted down to −12 eV, or −17 for Si 3p and B 2p. A shell may have gaps between its marks, so its centre is a mean and needn't be a level. Weight in a distant band can pull a mark far out, and the centre too.", "Densities of states are of both spins, and are converged to about 5%, except beside narrow peaks and in dips. Those at the Fermi level are averaged over about 0.1 eV, so beside a steep edge they take in its tail.", "The rest of the states lies in shells that aren't named, such as most elements' outer s, or in no orbital, as between the atoms. Most metals' empty p shells aren't projected on, so their neighbours' counts and shares take in part of that weight.", "The remaining notes are on the crystal's structure and ground state.", "r²SCAN can give a metal moments that are too large, or that the real one lacks, and can choose the wrong order."], "values": {"filled_shells": {"Fe 3d": {"electrons_per_atom": 6.8, "centre_eV": -3.09, "lower_mark_eV": -5.6, "upper_mark_eV": -1.1}, "Si 3p": {"electrons_per_atom": 3.2, "centre_eV": -4.75, "lower_mark_eV": -7.3, "upper_mark_eV": -2.0}, "B 2p": {"electrons_per_atom": 2.8, "centre_eV": -5.03, "lower_mark_eV": -8.9, "upper_mark_eV": -1.8}}, "states_at_the_fermi_level_per_eV_per_atom": 0.52, "mean_states_per_eV_per_atom_in_ranges_from_the_fermi_level": {"−1.5 to 0 eV": 0.46, "−0.3 to 0 eV": 0.48, "0 to 0.3 eV": 0.59, "0 to 1.5 eV": 0.69}, "shares_at_the_fermi_level_percent": {"Fe 3d": 81, "B 2p": 9, "Si 3p": 4, "the rest": 6}, "states_at_the_fermi_level_per_eV_per_atom_of_its_element": {"Fe 3d": 0.67, "Si 3p": 0.15, "B 2p": 0.19}}, "structure": {"cell": {"a": 5.549, "c": 10.262}, "sites": [["Fe", "4c", 0, 0, 0], ["Fe", "16l", 0.1683, 0.6683, 0.1381], ["Si", "4a", 0, 0, 0.25], ["B", "8h", 0.3825, 0.8825, 0]], "relaxed_in": "r²SCAN", "starting_structure": "a calculated one from the Materials Project"}, "ground_state": {"method": "r²SCAN", "program": "our DFT code", "energy_above_hull_meV_per_atom": 0, "magnetic_order": "ferromagnetic"}, "notes_on_the_results": {"notes": ["Within 1.5 eV of the Fermi level the density of states, per eV and atom and averaged over about 0.1 eV, is highest (0.91) at +1.15 eV. Within 1.5 eV of the Fermi level it is lowest (0.32) at −0.70 eV."]}, "run_times": {"this_property": ["Our DFT code, r²SCAN single point with density of states (16 atoms, 7×7×7 k-mesh, 14×14×14 k-mesh for the density of states, spin-polarised): 92 s on 16 vCPUs (Intel Xeon)."]}}